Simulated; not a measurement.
{"material": "amorphous Ga₀.₉Ti₀.₁O₁.₁₃N₀.₂₈ on GaAs", "family": "amorphous insulators on silicon, germanium and other cubic channels", "design": {"channel": "GaAs", "host": "Ga", "guest": "Ti", "share": 0.1, "nitrogen": 0.2}, "what": "one periodic stack of amorphous Ga₀.₉Ti₀.₁O₁.₁₃N₀.₂₈ and GaAs(001), with two interfaces", "formula": "Ga107Ti7As40N21O83", "method": "A stack is periodic, with two abrupt interfaces on GaAs(001), and has no native oxide, interlayer, hydrogen or fixed charge. Both of the channel's faces end in Ga. The insulator has just enough extra anions to take the electrons of the faces' cut bonds. The insulator was melted and quenched between the faces by the learned potential PET-MAD, with every mass set to 25 u, under restraints that keep the channel whole, its back bonds free of anions, the anions apart and the film unpolarised. Then r²SCAN relaxed it for up to about eight steps at one k-point, with the channel's inner planes held, and lined up the two sides by the potentials at their atoms. The insulator's edges are medians over 6 cells of the glass alone, which PET-MAD quenched and r²SCAN relaxed. They are from PBE0 with 1/ε∞ of exact exchange, in one snapshot of PET-MAD's zero-point and 300 K vibrations. The channel's edges are HSE06's at r²SCAN's lattice, with the valence edge raised as spin–orbit coupling raises r²SCAN's. The code is our DFT code, but for the channel's lattice and spin–orbit shift and the glass's ε∞, which are VASP's.", "check_against_measurements": {"summary": "This method failed its check, against internal photoemission from one group on 12 channels and photoemission from seven groups on silicon. Between channels, a change in the insulator's conduction edge over the channel's valence edge was 0.68 eV off (root mean square), where 0.5 was allowed and predicting no change gives 0.70. A change of insulator was 0.69 eV off for electrons, against 0.64, and 0.87 for holes, against 0.92. Without silica, both were about twice as far off as predicting no change. Against internal photoemission, the conduction edges of insulators other than silica lay 0.5 eV too low on silicon, on average, and 0.5 eV too high on germanium. Barriers for holes were 0.7 eV too high on average, and Al₂O₃'s and HfO₂'s on silicon 0.9 to 2.3 eV too high. Nine of the alloy channels weren't compared, SiGe among them. The channel's gap, which the barrier for electrons subtracts, is unchecked, as are the density, the permittivity and the bonds.", "properties": {}}, "caveats": ["The potential feels no long-range field, and it sets where the ions near the interface end up, and so the interface's dipole. Melting eight pairs again in r²SCAN moved their mean barriers by up to 0.7 eV, and the standard errors leave that out.", "A stack has a gap if r²SCAN gives it over 0.3 eV at its one k-point. The others are averaged in, and the mean is unsound if they are the majority.", "By our own rule, a cell is partly crystallised if its cations' strongest Bragg peak is over half a perfect crystal's. Glassy ones have 0.15 to 0.4 of it, and some lie between.", "The hybrid's gaps of these glasses can miss those of real films by about 2 eV either way. Silica's is 9.9 eV against a measured 8.9 (Afanas'ev and Stesmans, 2000)."], "this_stack": {"electron_barrier_ev": 0.018, "hole_barrier_ev": 2.711, "r2scan_gap_at_one_k_point_ev": 0.784}, "mean_of_all_stacks": {"electron_barrier_ev": 0.167, "hole_barrier_ev": 2.562, "percent_with_a_gap": 100.0}, "partly_crystallised": false, "strongest_bragg_peak_of_the_cations": 0.176, "mean_atom_of_the_channel_faces": {"bonds_to_insulator_anions": 2.125, "bonds_to_insulator_cations": 0.25, "bonds_along_the_face": 0.0, "share_with_under_four_bonds": 0.0}, "largest_force_left_ev_angstrom": 0.056, "quench_ps": 14.7, "structure_from_learned_potential": {"lattice_angstrom": [[11.336, 0.0, 0.0], [0.0, 11.336, 0.0], [0.0, 0.0, 33.135]], "sites_fractional": [["Ga", 0.0549, 0.0596, 0.4283], ["Ga", 0.2524, 0.2679, 0.426], ["Ga", 0.9578, 0.4931, 0.436], ["Ga", 0.2167, 0.7248, 0.4352], ["Ga", 0.559, 0.0181, 0.4388], ["Ga", 0.7594, 0.2496, 0.4349], ["Ga", 0.4685, 0.4791, 0.4306], ["Ga", 0.7399, 0.7547, 0.4213], ["As", 0.1188, 0.393, 0.3865], ["As", 0.3933, 0.1284, 0.3933], ["As", 0.1277, 0.8799, 0.3911], ["As", 0.3641, 0.6245, 0.3884], ["As", 0.6221, 0.3701, 0.3893], ["As", 0.8839, 0.1339, 0.3843], ["As", 0.622, 0.8871, 0.3826], ["As", 0.8652, 0.6189, 0.3836], ["Ga", 0.0057, 0.2586, 0.3428], ["Ga", 0.2592, 0.0012, 0.3468], ["Ga", 0.0, 0.7531, 0.3444], ["Ga", 0.2484, 0.5015, 0.3423], ["Ga", 0.5022, 0.2476, 0.3441], ["Ga", 0.7583, 0.0084, 0.3421], ["Ga", 0.4957, 0.7491, 0.3435], ["Ga", 0.7422, 0.4932, 0.3422], ["As", 0.125, 0.125, 0.2994], ["As", 0.375, 0.375, 0.2994], ["As", 0.125, 0.625, 0.2994], ["As", 0.375, 0.875, 0.2994], ["As", 0.625, 0.125, 0.2994], ["As", 0.875, 0.375, 0.2994], ["As", 0.625, 0.625, 0.2994], ["As", 0.875, 0.875, 0.2994], ["Ga", 0.0, 0.0, 0.2566], ["Ga", 0.25, 0.25, 0.2566], ["Ga", 0.0, 0.5, 0.2566], ["Ga", 0.25, 0.75, 0.2566], ["Ga", 0.5, 0.0, 0.2566], ["Ga", 0.75, 0.25, 0.2566], ["Ga", 0.5, 0.5, 0.2566], ["Ga", 0.75, 0.75, 0.2566], ["As", 0.125, 0.375, 0.2138], ["As", 0.375, 0.125, 0.2138], ["As", 0.125, 0.875, 0.2138], ["As", 0.375, 0.625, 0.2138], ["As", 0.625, 0.375, 0.2138], ["As", 0.875, 0.125, 0.2138], ["As", 0.625, 0.875, 0.2138], ["As", 0.875, 0.625, 0.2138], ["Ga", 0.0, 0.25, 0.1711], ["Ga", 0.25, 0.0, 0.1711], ["Ga", 0.0, 0.75, 0.1711], ["Ga", 0.25, 0.5, 0.1711], ["Ga", 0.5, 0.25, 0.1711], ["Ga", 0.75, 0.0, 0.1711], ["Ga", 0.5, 0.75, 0.1711], ["Ga", 0.75, 0.5, 0.1711], ["As", 0.125, 0.125, 0.1283], ["As", 0.375, 0.375, 0.1283], ["As", 0.125, 0.625, 0.1283], ["As", 0.375, 0.875, 0.1283], ["As", 0.625, 0.125, 0.1283], ["As", 0.875, 0.375, 0.1283], ["As", 0.625, 0.625, 0.1283], ["As", 0.875, 0.875, 0.1283], ["Ga", 0.0004, 0.0038, 0.0842], ["Ga", 0.2571, 0.2453, 0.084], ["Ga", 0.0003, 0.4973, 0.086], ["Ga", 0.2446, 0.7548, 0.0864], ["Ga", 0.5014, 0.0001, 0.0852], ["Ga", 0.7545, 0.2489, 0.0827], ["Ga", 0.5072, 0.4898, 0.0882], ["Ga", 0.7444, 0.7544, 0.0843], ["As", 0.1313, 0.3756, 0.043], ["As", 0.3898, 0.1233, 0.039], ["As", 0.1307, 0.8848, 0.0422], ["As", 0.3786, 0.6183, 0.0512], ["As", 0.6195, 0.367, 0.0398], ["As", 0.8873, 0.1337, 0.036], ["As", 0.6199, 0.8839, 0.0396], ["As", 0.8687, 0.6177, 0.0448], ["Ga", 0.043, 0.2457, 0.9916], ["Ga", 0.2438, 0.0293, 0.996], ["Ga", 0.9873, 0.7573, 0.0085], ["Ga", 0.2892, 0.4806, 0.006], ["Ga", 0.5062, 0.2474, 0.9884], ["Ga", 0.7816, 0.9787, 0.9986], ["Ga", 0.4838, 0.7415, 0.0055], ["Ga", 0.7102, 0.5279, 0.0042], ["O", 0.8127, 0.2768, 0.9162], ["Ga", 0.3378, 0.2031, 0.8041], ["Ga", 0.1743, 0.5967, 0.5873], ["O", 0.2902, 0.6966, 0.6851], ["N", 0.5347, 0.9454, 0.4905], ["Ga", 0.1491, 0.6182, 0.861], ["Ti", 0.9197, 0.8735, 0.5623], ["Ga", 0.4804, 0.9364, 0.6122], ["Ga", 0.9001, 0.7512, 0.7282], ["Ga", 0.6403, 0.9978, 0.5304], ["Ga", 0.5968, 0.0573, 0.74], ["Ga", 0.0289, 0.353, 0.5637], ["O", 0.6108, 0.6532, 0.9879], ["Ga", 0.0084, 0.2681, 0.7102], ["Ga", 0.7145, 0.402, 0.9074], ["O", 0.4096, 0.8501, 0.8382], ["O", 0.8003, 0.9508, 0.5291], ["O", 0.0779, 0.6396, 0.4542], ["O", 0.0294, 0.5172, 0.5733], ["Ga", 0.7909, 0.2177, 0.7372], ["O", 0.251, 0.5017, 0.8503], ["Ga", 0.0186, 0.2386, 0.4841], ["Ga", 0.1756, 0.9061, 0.6035], ["O", 0.3408, 0.7958, 0.7608], ["O", 0.8776, 0.759, 0.5989], ["Ga", 0.6762, 0.4632, 0.5981], ["O", 0.8271, 0.4966, 0.626], ["Ga", 0.1712, 0.2732, 0.6453], ["N", 0.8558, 0.3349, 0.6982], ["Ga", 0.3975, 0.6598, 0.6443], ["Ga", 0.9704, 0.106, 0.6183], ["N", 0.0309, 0.9791, 0.5889], ["O", 0.5332, 0.4072, 0.6256], ["O", 0.2463, 0.5631, 0.5348], ["O", 0.7324, 0.2939, 0.6143], ["O", 0.4825, 0.172, 0.8433], ["O", 0.4145, 0.3779, 0.5407], ["Ga", 0.6202, 0.109, 0.8205], ["O", 0.4689, 0.725, 0.5374], ["O", 0.1919, 0.0043, 0.8686], ["Ti", 0.2807, 0.3769, 0.7348], ["N", 0.5208, 0.6587, 0.9031], ["O", 0.5492, 0.5123, 0.4789], ["O", 0.7733, 0.0088, 0.9426], ["N", 0.5981, 0.9617, 0.7905], ["N", 0.5057, 0.6186, 0.6864], ["O", 0.6554, 0.8629, 0.6705], ["Ga", 0.3684, 0.6556, 0.9225], ["Ga", 0.565, 0.3478, 0.7675], ["O", 0.713, 0.0769, 0.4538], ["Ga", 0.054, 0.3006, 0.8011], ["N", 0.0122, 0.2746, 0.6165], ["Ga", 0.6611, 0.6595, 0.9326], ["Ga", 0.7941, 0.4833, 0.7222], ["Ga", 0.8326, 0.9795, 0.474], ["Ga", 0.0429, 0.565, 0.7679], ["O", 0.3629, 0.3387, 0.9831], ["O", 0.318, 0.5472, 0.6132], ["O", 0.7339, 0.1054, 0.8617], ["Ti", 0.244, 0.3107, 0.9434], ["Ga", 0.3901, 0.4038, 0.597], ["O", 0.3189, 0.0373, 0.7998], ["Ga", 0.1777, 0.8227, 0.7574], ["O", 0.1273, 0.4224, 0.7722], ["Ga", 0.9536, 0.7143, 0.4802], ["N", 0.1551, 0.9831, 0.7414], ["O", 0.3891, 0.379, 0.6967], ["Ga", 0.68, 0.81, 0.7874], ["O", 0.0869, 0.6749, 0.9719], ["Ti", 0.8986, 0.0437, 0.8551], ["O", 0.796, 0.729, 0.9231], ["O", 0.6214, 0.617, 0.6081], ["Ga", 0.671, 0.1451, 0.6083], ["O", 0.1417, 0.3477, 0.6943], ["Ga", 0.5548, 0.3823, 0.5116], ["O", 0.9102, 0.8894, 0.6964], ["Ga", 0.9309, 0.6103, 0.608], ["N", 0.4047, 0.3498, 0.786], ["Ga", 0.0562, 0.9744, 0.6956], ["Ga", 0.4873, 0.2648, 0.8892], ["O", 0.7227, 0.5032, 0.9492], ["O", 0.316, 0.5471, 0.7549], ["O", 0.8897, 0.5137, 0.7648], ["O", 0.735, 0.0769, 0.7104], ["O", 0.5832, 0.7455, 0.7482], ["N", 0.236, 0.7297, 0.8942], ["O", 0.7765, 0.5105, 0.8682], ["Ga", 0.1325, 0.7158, 0.6777], ["O", 0.6636, 0.2813, 0.4831], ["O", 0.999, 0.7919, 0.5257], ["O", 0.5787, 0.4006, 0.8758], ["O", 0.8593, 0.5781, 0.4796], ["O", 0.9813, 0.0503, 0.8106], ["Ga", 0.5055, 0.7293, 0.8525], ["O", 0.3411, 0.386, 0.4593], ["O", 0.9533, 0.2304, 0.7615], ["N", 0.0565, 0.3559, 0.9448], ["Ga", 0.9724, 0.2875, 0.9], ["O", 0.6658, 0.15, 0.5524], ["O", 0.2161, 0.7605, 0.5764], ["Ga", 0.7103, 0.1403, 0.9185], ["N", 0.6906, 0.4361, 0.5421], ["Ti", 0.4954, 0.785, 0.4843], ["Ga", 0.7589, 0.2833, 0.5298], ["Ga", 0.7023, 0.5786, 0.4993], ["Ga", 0.2565, 0.8615, 0.8579], ["N", 0.1449, 0.177, 0.4538], ["O", 0.0018, 0.1199, 0.6779], ["N", 0.6498, 0.2025, 0.7707], ["Ga", 0.1467, 0.0379, 0.8067], ["O", 0.9038, 0.3394, 0.4555], ["N", 0.5722, 0.2179, 0.9367], ["N", 0.0205, 0.6353, 0.8221], ["O", 0.629, 0.7083, 0.46], ["Ga", 0.1739, 0.7985, 0.9437], ["O", 0.2551, 0.9425, 0.9492], ["Ga", 0.5237, 0.4544, 0.6796], ["N", 0.1675, 0.1553, 0.9646], ["Ga", 0.9612, 0.796, 0.8236], ["Ga", 0.8675, 0.3411, 0.6409], ["O", 0.4409, 0.0203, 0.7291], ["N", 0.0671, 0.7058, 0.7327], ["Ga", 0.4013, 0.669, 0.7302], ["O", 0.9736, 0.3576, 0.8479], ["Ga", 0.2984, 0.7183, 0.5281], ["O", 0.8586, 0.8293, 0.4536], ["Ga", 0.2743, 0.4161, 0.5102], ["O", 0.0272, 0.5638, 0.896], ["O", 0.4601, 0.7812, 0.6169], ["O", 0.1725, 0.2037, 0.8198], ["N", 0.8986, 0.8881, 0.8655], ["O", 0.7881, 0.6471, 0.7045], ["Ti", 0.5995, 0.7358, 0.5743], ["O", 0.2492, 0.503, 0.95], ["O", 0.7043, 0.7008, 0.5366], ["O", 0.2531, 0.1256, 0.6674], ["O", 0.1351, 0.8494, 0.8129], ["Ga", 0.429, 0.9235, 0.7831], ["O", 0.6348, 0.4165, 0.719], ["O", 0.0415, 0.8978, 0.9338], ["Ga", 0.1269, 0.0372, 0.919], ["Ti", 0.6291, 0.533, 0.8373], ["O", 0.6597, 0.7114, 0.8322], ["O", 0.1367, 0.8733, 0.6589], ["O", 0.804, 0.0579, 0.6268], ["O", 0.6081, 0.9123, 0.5781], ["O", 0.0768, 0.6269, 0.6361], ["O", 0.1321, 0.3391, 0.5204], ["O", 0.5202, 0.0934, 0.6281], ["O", 0.3241, 0.9876, 0.6014], ["O", 0.6631, 0.4524, 0.7955], ["O", 0.8766, 0.8539, 0.9866], ["O", 0.2667, 0.2166, 0.747], ["Ga", 0.7795, 0.9614, 0.6722], ["Ga", 0.6372, 0.7203, 0.6952], ["Ga", 0.0811, 0.5256, 0.9453], ["O", 0.9624, 0.0693, 0.4766], ["Ga", 0.3489, 0.4947, 0.8081], ["Ga", 0.2859, 0.0751, 0.72], ["O", 0.356, 0.7356, 0.9704], ["O", 0.3267, 0.2815, 0.9007], ["O", 0.8472, 0.8031, 0.7791], ["O", 0.4753, 0.5868, 0.8234], ["Ga", 0.3553, 0.1394, 0.6225], ["N", 0.2888, 0.2807, 0.607], ["Ga", 0.9284, 0.5213, 0.8513], ["N", 0.3264, 0.7681, 0.4757], ["O", 0.9922, 0.1249, 0.8955], ["O", 0.9193, 0.2619, 0.5336], ["Ga", 0.8782, 0.8634, 0.9239]]}, "structure_after_r2scan": {"lattice_angstrom": [[11.336, 0.0, 0.0], [0.0, 11.336, 0.0], [0.0, 0.0, 33.135]], "sites_fractional": [["Ga", 0.0518, 0.0552, 0.4264], ["Ga", 0.2537, 0.2643, 0.4252], ["Ga", 0.9621, 0.4882, 0.4336], ["Ga", 0.2201, 0.72, 0.4345], ["Ga", 0.561, 0.0046, 0.4382], ["Ga", 0.7575, 0.2437, 0.4338], ["Ga", 0.4708, 0.4812, 0.4301], ["Ga", 0.7326, 0.7506, 0.4174], ["As", 0.1211, 0.3907, 0.3857], ["As", 0.3938, 0.1241, 0.3936], ["As", 0.1276, 0.8768, 0.3911], ["As", 0.3638, 0.6216, 0.3869], ["As", 0.6208, 0.3681, 0.3893], ["As", 0.8842, 0.1334, 0.3832], ["As", 0.6236, 0.8897, 0.3789], ["As", 0.8642, 0.6156, 0.3828], ["Ga", 0.0059, 0.2585, 0.3423], ["Ga", 0.2585, 0.0005, 0.3471], ["Ga", 1.0, 0.7519, 0.3449], ["Ga", 0.2481, 0.5007, 0.3415], ["Ga", 0.5002, 0.2457, 0.3442], ["Ga", 0.7601, 0.0102, 0.3408], ["Ga", 0.4951, 0.748, 0.3435], ["Ga", 0.7401, 0.4911, 0.342], ["As", 0.125, 0.125, 0.2994], ["As", 0.375, 0.375, 0.2994], ["As", 0.125, 0.625, 0.2994], ["As", 0.375, 0.875, 0.2994], ["As", 0.625, 0.125, 0.2994], ["As", 0.875, 0.375, 0.2994], ["As", 0.625, 0.625, 0.2994], ["As", 0.875, 0.875, 0.2994], ["Ga", 0.0, 0.0, 0.2566], ["Ga", 0.25, 0.25, 0.2566], ["Ga", 0.0, 0.5, 0.2566], ["Ga", 0.25, 0.75, 0.2566], ["Ga", 0.5, 0.0, 0.2566], ["Ga", 0.75, 0.25, 0.2566], ["Ga", 0.5, 0.5, 0.2566], ["Ga", 0.75, 0.75, 0.2566], ["As", 0.125, 0.375, 0.2138], ["As", 0.375, 0.125, 0.2138], ["As", 0.125, 0.875, 0.2138], ["As", 0.375, 0.625, 0.2138], ["As", 0.625, 0.375, 0.2138], ["As", 0.875, 0.125, 0.2138], ["As", 0.625, 0.875, 0.2138], ["As", 0.875, 0.625, 0.2138], ["Ga", 0.0, 0.25, 0.1711], ["Ga", 0.25, 0.0, 0.1711], ["Ga", 0.0, 0.75, 0.1711], ["Ga", 0.25, 0.5, 0.1711], ["Ga", 0.5, 0.25, 0.1711], ["Ga", 0.75, 0.0, 0.1711], ["Ga", 0.5, 0.75, 0.1711], ["Ga", 0.75, 0.5, 0.1711], ["As", 0.125, 0.125, 0.1283], ["As", 0.375, 0.375, 0.1283], ["As", 0.125, 0.625, 0.1283], ["As", 0.375, 0.875, 0.1283], ["As", 0.625, 0.125, 0.1283], ["As", 0.875, 0.375, 0.1283], ["As", 0.625, 0.625, 0.1283], ["As", 0.875, 0.875, 0.1283], ["Ga", 0.9991, 0.004, 0.0843], ["Ga", 0.2571, 0.2456, 0.0841], ["Ga", 0.9989, 0.4984, 0.0859], ["Ga", 0.2434, 0.755, 0.0865], ["Ga", 0.502, 0.9997, 0.085], ["Ga", 0.7546, 0.2476, 0.0828], ["Ga", 0.5058, 0.4911, 0.088], ["Ga", 0.744, 0.7534, 0.0844], ["As", 0.1295, 0.375, 0.0424], ["As", 0.3879, 0.122, 0.0382], ["As", 0.1282, 0.8833, 0.0415], ["As", 0.3737, 0.6163, 0.0504], ["As", 0.6181, 0.3664, 0.0397], ["As", 0.8843, 0.1303, 0.0348], ["As", 0.617, 0.8799, 0.0387], ["As", 0.8656, 0.6161, 0.0438], ["Ga", 0.0401, 0.2409, 0.9927], ["Ga", 0.2422, 0.0247, 0.9958], ["Ga", 0.9843, 0.7557, 0.0079], ["Ga", 0.286, 0.4787, 0.0047], ["Ga", 0.5039, 0.2491, 0.9886], ["Ga", 0.7772, 0.9732, 0.9976], ["Ga", 0.4764, 0.7397, 0.0044], ["Ga", 0.7048, 0.5284, 0.0035], ["O", 0.8073, 0.2724, 0.9148], ["Ga", 0.3315, 0.197, 0.8031], ["Ga", 0.167, 0.5842, 0.5868], ["O", 0.2761, 0.6846, 0.6817], ["N", 0.5435, 0.9263, 0.4889], ["Ga", 0.1402, 0.6097, 0.8618], ["Ti", 0.9259, 0.8648, 0.5591], ["Ga", 0.5024, 0.9153, 0.6233], ["Ga", 0.8848, 0.7204, 0.7306], ["Ga", 0.6386, 0.9805, 0.5313], ["Ga", 0.5856, 0.0515, 0.7409], ["Ga", 0.0278, 0.3374, 0.5631], ["O", 0.6039, 0.6519, 0.9864], ["Ga", 0.0011, 0.2584, 0.7106], ["Ga", 0.6965, 0.3903, 0.9091], ["O", 0.3982, 0.8375, 0.8365], ["O", 0.802, 0.9418, 0.5286], ["O", 0.0733, 0.6355, 0.4502], ["O", 0.0241, 0.5009, 0.5735], ["Ga", 0.7812, 0.21, 0.7369], ["O", 0.2374, 0.493, 0.8468], ["Ga", 0.0162, 0.2331, 0.4822], ["Ga", 0.1774, 0.8936, 0.6066], ["O", 0.3315, 0.7885, 0.7581], ["O", 0.8768, 0.7398, 0.5898], ["Ga", 0.6744, 0.4508, 0.5987], ["O", 0.8252, 0.482, 0.6264], ["Ga", 0.1698, 0.2565, 0.6448], ["N", 0.8481, 0.3252, 0.6973], ["Ga", 0.3849, 0.6463, 0.6422], ["Ga", 0.9684, 0.0894, 0.6197], ["N", 0.0335, 0.9666, 0.5892], ["O", 0.529, 0.4052, 0.6255], ["O", 0.234, 0.5541, 0.5336], ["O", 0.7308, 0.2817, 0.6131], ["O", 0.473, 0.1674, 0.8424], ["O", 0.4128, 0.3723, 0.5399], ["Ga", 0.612, 0.1037, 0.821], ["O", 0.4522, 0.7015, 0.5396], ["O", 0.186, 0.9964, 0.8679], ["Ti", 0.2694, 0.3682, 0.7336], ["N", 0.5109, 0.643, 0.9016], ["O", 0.5576, 0.5067, 0.4782], ["O", 0.7685, 0.0055, 0.9416], ["N", 0.5885, 0.958, 0.791], ["N", 0.492, 0.6131, 0.6862], ["O", 0.6311, 0.864, 0.6647], ["Ga", 0.3584, 0.6368, 0.9227], ["Ga", 0.5598, 0.3439, 0.768], ["O", 0.7124, 0.0716, 0.4504], ["Ga", 0.0445, 0.29, 0.8023], ["N", 0.0102, 0.2581, 0.6157], ["Ga", 0.6516, 0.6529, 0.9314], ["Ga", 0.7833, 0.4787, 0.7151], ["Ga", 0.8282, 0.9741, 0.473], ["Ga", 0.0406, 0.5593, 0.7686], ["O", 0.3595, 0.3371, 0.9812], ["O", 0.3097, 0.5297, 0.612], ["O", 0.7263, 0.0991, 0.8614], ["Ti", 0.2382, 0.3006, 0.9442], ["Ga", 0.3862, 0.3876, 0.5967], ["O", 0.3118, 0.0307, 0.7979], ["Ga", 0.167, 0.8171, 0.7582], ["O", 0.1088, 0.4098, 0.7698], ["Ga", 0.95, 0.7112, 0.4767], ["N", 0.1422, 0.9759, 0.7423], ["O", 0.3745, 0.3761, 0.6945], ["Ga", 0.676, 0.8089, 0.7883], ["O", 0.0836, 0.6692, 0.972], ["Ti", 0.8931, 0.0398, 0.8569], ["O", 0.7808, 0.7279, 0.9174], ["O", 0.6354, 0.6103, 0.6033], ["Ga", 0.67, 0.1328, 0.6083], ["O", 0.1334, 0.3351, 0.6925], ["Ga", 0.5524, 0.3752, 0.5106], ["O", 0.8919, 0.8709, 0.6975], ["Ga", 0.9256, 0.5968, 0.6074], ["N", 0.3977, 0.3441, 0.7839], ["Ga", 0.0369, 0.9597, 0.6984], ["Ga", 0.4764, 0.2598, 0.8886], ["O", 0.7142, 0.4985, 0.9484], ["O", 0.2975, 0.5375, 0.7538], ["O", 0.8839, 0.5473, 0.7517], ["O", 0.7233, 0.0679, 0.7102], ["O", 0.591, 0.7557, 0.7453], ["N", 0.2295, 0.7196, 0.8938], ["O", 0.7659, 0.5, 0.8683], ["Ga", 0.1175, 0.7069, 0.6783], ["O", 0.6617, 0.273, 0.4831], ["O", 0.0048, 0.7947, 0.5198], ["O", 0.5681, 0.3929, 0.873], ["O", 0.8566, 0.5745, 0.4794], ["O", 0.9757, 0.0527, 0.8125], ["Ga", 0.4953, 0.7186, 0.8523], ["O", 0.3408, 0.3847, 0.4585], ["O", 0.9412, 0.2257, 0.7616], ["N", 0.0545, 0.3513, 0.9452], ["Ga", 0.9677, 0.2818, 0.9014], ["O", 0.6641, 0.1353, 0.5524], ["O", 0.2076, 0.7482, 0.5776], ["Ga", 0.7058, 0.1369, 0.9184], ["N", 0.6893, 0.4242, 0.5426], ["Ti", 0.5049, 0.7619, 0.4855], ["Ga", 0.7547, 0.2686, 0.5303], ["Ga", 0.71, 0.5572, 0.5035], ["Ga", 0.2478, 0.8511, 0.8586], ["N", 0.142, 0.1732, 0.451], ["O", 0.9905, 0.1074, 0.6793], ["N", 0.6408, 0.1966, 0.7701], ["Ga", 0.1408, 0.0307, 0.8096], ["O", 0.9047, 0.3354, 0.4527], ["N", 0.5721, 0.2269, 0.9352], ["N", 0.0093, 0.623, 0.8226], ["O", 0.5962, 0.7068, 0.4449], ["Ga", 0.1781, 0.7912, 0.9452], ["O", 0.2536, 0.9398, 0.9481], ["Ga", 0.5125, 0.4487, 0.6798], ["N", 0.1628, 0.1493, 0.9645], ["Ga", 0.953, 0.7851, 0.8244], ["Ga", 0.867, 0.3263, 0.6399], ["O", 0.4323, 0.0101, 0.7276], ["N", 0.0618, 0.7, 0.7335], ["Ga", 0.377, 0.6583, 0.7272], ["O", 0.9677, 0.3505, 0.8486], ["Ga", 0.2896, 0.7097, 0.5279], ["O", 0.8477, 0.8229, 0.4519], ["Ga", 0.2712, 0.4096, 0.5096], ["O", 0.0201, 0.5573, 0.8974], ["O", 0.4585, 0.7621, 0.6157], ["O", 0.1681, 0.1981, 0.8192], ["N", 0.8963, 0.8832, 0.8652], ["O", 0.7703, 0.6417, 0.6958], ["Ti", 0.5842, 0.725, 0.5721], ["O", 0.2494, 0.5033, 0.9476], ["O", 0.6643, 0.7027, 0.5234], ["O", 0.246, 0.1138, 0.6677], ["O", 0.1265, 0.8396, 0.8136], ["Ga", 0.4213, 0.9135, 0.783], ["O", 0.626, 0.4088, 0.7174], ["O", 0.0407, 0.8865, 0.9329], ["Ga", 0.1227, 0.0286, 0.9197], ["Ti", 0.6233, 0.5256, 0.8368], ["O", 0.6493, 0.7051, 0.8312], ["O", 0.1215, 0.864, 0.6608], ["O", 0.8009, 0.0436, 0.627], ["O", 0.6049, 0.8956, 0.5785], ["O", 0.0671, 0.6171, 0.6361], ["O", 0.1319, 0.3268, 0.5199], ["O", 0.524, 0.0824, 0.6296], ["O", 0.3322, 0.9626, 0.609], ["O", 0.6616, 0.4486, 0.794], ["O", 0.8695, 0.8462, 0.9839], ["O", 0.2617, 0.2089, 0.7459], ["Ga", 0.7681, 0.9516, 0.673], ["Ga", 0.6224, 0.7175, 0.6928], ["Ga", 0.0779, 0.5203, 0.9467], ["O", 0.9578, 0.065, 0.4743], ["Ga", 0.3427, 0.4872, 0.8071], ["Ga", 0.2744, 0.0637, 0.7207], ["O", 0.3483, 0.7312, 0.9681], ["O", 0.3165, 0.2711, 0.9003], ["O", 0.8419, 0.7951, 0.78], ["O", 0.4687, 0.5797, 0.8204], ["Ga", 0.3556, 0.1184, 0.6241], ["N", 0.2906, 0.2604, 0.6067], ["Ga", 0.9199, 0.5131, 0.855], ["N", 0.3304, 0.7519, 0.4755], ["O", 0.9896, 0.1194, 0.8965], ["O", 0.916, 0.2544, 0.5318], ["Ga", 0.874, 0.8545, 0.9239]]}, "definitions": "The barrier for holes is the channel's valence edge less the insulator's, and that for electrons is the insulator's conduction edge less the channel's. By our own rule, the glass's valence edge passes over one filled level for every 20 anions, which in oxides usually puts it 0.2 to 0.7 eV under the highest, and with nitrogen can put it further. Its conduction edge passes over up to as many empty levels that are spread over fewer than ten atoms.", "run_times": ["r²SCAN and HSE06 on the channel's crystal in our DFT code (8 atoms): 46 s on 16 vCPUs (Intel Xeon).", "melt, quench and vibrations of the glass with PET-MAD, 6 runs (123 atoms): 1,016 to 3,246 s each on 4 vCPUs (AMD EPYC, Intel Xeon).", "r²SCAN relaxation of the glass in our DFT code, 6 runs (123 atoms): 162 to 761 s each on 16 vCPUs (AMD EPYC, Intel Xeon).", "levels of the glass in our DFT code, once with HSE06 and twice with dielectric-dependent PBE0, 6 runs (123 atoms): 412 to 1,396 s each on 16 vCPUs (AMD EPYC, Intel Xeon).", "melt and quench of the insulator on the channel with PET-MAD, 10 runs (258 atoms): 1,329 to 2,389 s each on 16 vCPUs (AMD EPYC).", "r²SCAN relaxation of the stack in our DFT code, 10 runs (258 atoms): 232 to 903 s each on 16 vCPUs (AMD EPYC, Intel Xeon)."]}